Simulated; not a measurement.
{"formula": "K2CeUS4", "space_group": "P2/m", "property": "relaxed structure and formation energy", "method": {"name": "r²SCAN+rVV10", "program": "dft", "known_error": "On compounds of Pa to Cm in our tests, with or without rVV10, it missed over 50 measured formation enthalpies by 0.07 to 0.08 eV per atom and 147 volumes by 2.2% on average. Its competing phases and elements may have used any of our builds. Put on one zero, their energies agreed within 0.13 meV per atom in nine of ten, but about one magnetic run in fifty ended in another state."}, "notes": ["A learned potential took the relaxation's first steps, and DFT finished it. No distortion of lower symmetry was looked for, except any that an order of spins or orbitals brings, so the crystal may be unstable against one.", "The values with spin–orbit coupling rest on a further run, with no atom moved and the spins started along c. All the others leave it out. With Pa to Cm we haven't tested the coupling's effect on the formation energy against measurement, and it can differ much between functionals and between programs.", "The hull is built from a list of measured and predicted phases of these elements, in the same method. Most of those were relaxed by a learned potential and then loosely by DFT, which in a few left the potential's cell as it was.", "In our tests the cohesive energies of Th to Cm missed by up to 1 eV per atom.", "A label such as K1 counts that element's sites, in the structure's order.", "The formation energy is relative to bcc K, fcc Ce, α-U and orthorhombic S₈.", "Our list of phases has no other structure of this formula, so none was compared.", "r²SCAN leaves the 4f electron of trivalent Ce at the Fermi level, which can make an insulator a metal. A partly filled 4f shell has several states in r²SCAN, and a calculation can end in one that is up to 0.1 eV per atom above the lowest.", "A partly filled 5f shell has several states in r²SCAN, and a calculation can end in one that is up to 0.1 eV per atom above the lowest, with another gap and another ranking of the magnetic orders.", "The moments on uranium are the spins alone, without the orbital moment, which opposes the spin and is usually as large or larger. The real moments on uranium, and their order, may be quite different, or they may vanish.", "Uranium has no stable isotope, so this crystal is radioactive.", "r²SCAN+rVV10 can give a metal moments that are too large, or that the real one lacks, and can choose the wrong order.", "The moment on Ce is the spin alone, without the orbital moment, which opposes the spin and is usually larger."], "caution": "Some of these results are doubtful; see the notes after them.", "structure": {"cell": {"a": 7.239, "b": 4.174, "c": 7.665, "beta": 108.29}, "sites": [["K", "1a", 0, 0, 0], ["K", "1e", 0.5, 0.5, 0], ["Ce", "1f", 0, 0.5, 0.5], ["U", "1g", 0.5, 0, 0.5], ["S", "2m", 0.2414, 0, 0.7106], ["S", "2n", 0.2675, 0.5, 0.2908]], "relaxed_in": "r²SCAN+rVV10", "before_relaxation": {"source": "a calculated one from the Alexandria database", "space_group": "P2/m", "cell": {"a": 7.143, "b": 4.117, "c": 7.784, "beta": 107.77}, "sites": [["K", "1a", 0, 0, 0], ["K", "1e", 0.5, 0.5, 0], ["Ce", "1f", 0, 0.5, 0.5], ["U", "1g", 0.5, 0, 0.5], ["S", "2m", 0.2427, 0, 0.7067], ["S", "2n", 0.2724, 0.5, 0.2966]]}}, "values": {"formation_energy_eV_per_atom": -1.961, "energy_above_hull_meV_per_atom": 0, "cohesive_energy_eV_per_atom": 5.02, "band_gap_eV": 0.0, "states_at_fermi_level_per_eV_per_atom": 0.03, "unenhanced_sommerfeld_coefficient_mJ_per_K2_per_mol_of_atoms": 0.06, "density_g_per_cm3": 4.41, "volume_Å3_per_atom": 27.49, "magnetic_order": "ferromagnetic", "kind_of_order_is_decided_in_this_method": false, "net_moment_μB_per_formula_unit": 4.0, "formation_energy_with_spin_orbit_eV_per_atom": -1.947, "band_gap_with_spin_orbit_eV": 0.0, "states_at_fermi_level_with_spin_orbit_per_eV_per_atom": 0.08, "dimensions_of_bonding": 3, "is_polar": false, "nearest_neighbours_Å": {"U–S": 2.83, "Ce–S": 2.87, "K–S": 3.19}, "neighbours": {"K1": "6 S (4 at 3.22 and 2 at 3.23 Å) [KS₆ octahedron, angles 81 to 99°]", "K2": "6 S at 3.19 Å [KS₆ octahedron, angles 81 to 99°]", "Ce": "6 S (4 at 2.87 and 2 at 2.88 Å) [CeS₆ octahedron, angles 85 to 95°]", "U": "6 S (2 at 2.83 and 4 at 2.84 Å) [US₆ octahedron, angles 85 to 95°]", "S1": "1 U at 2.83 Å, 2 Ce at 2.87 Å and 3 K (2 at 3.19 and 1 at 3.23 Å)", "S2": "2 U at 2.84 Å, 1 Ce at 2.88 Å and 3 K (1 at 3.19 and 2 at 3.22 Å)"}, "lowest_mixture_of_other_formulas": [{"formula": "KCeS2", "space_group": "R-3m", "share_of_atoms": 0.5, "formation_energy_eV_per_atom": -2.144, "structure_is_from": "the Materials Project"}, {"formula": "KUS2", "space_group": "R-3m", "share_of_atoms": 0.5, "formation_energy_eV_per_atom": -1.777, "structure_is_from": "Alexandria"}], "energy_above_that_mixture_meV_per_atom": 0}, "notes_on_the_results": {"notes": ["The states at the Fermi level are averaged over about 0.1 eV. Its bands overlap so little that this average may be what gives it most of them, so they and the Sommerfeld coefficient are only rough.", "Through its 6 S, Ce shares edges with 2 Ce and 4 U. Through its 6 S, U shares edges with 4 Ce and 2 U. That count leaves out K.", "The magnetic order is undecided, since an order that lay near or below parallel spins in rougher runs has no final run on this structure.", "Any gap is under 0.05 eV, as the valence and conduction bands touch or nearly do. r²SCAN puts the filled 5f levels of uranium too high and the empty ones too low, which can close a gap, and then makes its magnetic order unreliable.", "With spin–orbit coupling it has no gap, as the valence and conduction bands, of both spins together, overlap by at least 0.09 eV.", "Its bands, in r²SCAN+rVV10, touch or overlap only slightly, and that functional can close a real gap."]}, "run_times": {"relaxation_and_ground_state": ["The learned potential PET-OMat, first guess at the structure, which DFT may not use (8 atoms): 7 s on 4 vCPUs (Intel Xeon).", "r²SCAN+rVV10 single point (8 atoms, 48 k-points, spin-polarised): 1.9 min on 4 vCPUs (Intel Xeon).", "r²SCAN+rVV10 single point, 14 runs (spin-polarised): from 29 s (8 atoms, 144 k-points, light settings) to 13 min (16 atoms, 100 k-points) on 16 vCPUs, summing to 46 min.", "r²SCAN+rVV10 relaxation (8 atoms, 200 k-points, spin-polarised, 6 steps): 5.0 min on 16 vCPUs (Intel Xeon).", "r²SCAN+rVV10 relaxation, 3 runs (16 atoms, spin-polarised, 4 steps): from 11 min (48 k-points) to 28 min (210 k-points) on 32 vCPUs, summing to 62 min.", "r²SCAN+rVV10 single point (8 atoms, 144 k-points, light settings): 21 s on 4 vCPUs (Intel Xeon).", "r²SCAN+rVV10 single point, 7 runs (spin-polarised): from 19 s (16 atoms, 72 k-points, light settings) to 68 s (8 atoms, 420 k-points) on 16 vCPUs (Intel Xeon), summing to 3.9 min.", "r²SCAN+rVV10 relaxation, with its SCF unconverged, 3 runs (16 atoms, spin-polarised): from 2.0 min (48 k-points) to 8.8 min (210 k-points) on 16 vCPUs (Intel Xeon), summing to 19 min.", "r²SCAN+rVV10 single point with band energies, 3 runs (8 atoms, 420 k-points, spin-polarised): from 88 s (bands at 29 k-points) to 1.9 min (bands at 535 k-points) on 16 vCPUs (Intel Xeon), summing to 4.9 min.", "r²SCAN+rVV10 single point with density of states (8 atoms, 84 k-points, 672-point k-mesh for the density of states, spin-polarised): 6.2 min on 16 vCPUs (Intel Xeon).", "r²SCAN+rVV10+SOC single point with density of states (8 atoms, 84 k-points, 672-point k-mesh for the density of states): 21 min on 16 vCPUs (Intel Xeon).", "r²SCAN+rVV10+SOC single point with band energies (8 atoms, 84 k-points, bands at 14 k-points): 61 s on 16 vCPUs (Intel Xeon).", "Together these used 62 vCPU-hours."]}}